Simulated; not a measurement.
{"material": "amorphous SiO₂/largely crystalline HfO₂ with an oxide layer of 50% Ge and 50% In", "family": "dipole layers between amorphous silica and largely crystalline hafnia", "design": {"dopant": "In", "codopant": "Ge", "share": 50}, "added_cations_1e14_per_cm2": {"Ge": 3.63, "In": 3.63}, "method": "Learned potentials made this structure. NEP89 quenched the two films, and PET-MAD relaxed them, and then, with every mass set to 25 u, melted the middle of the stack at 5000 K, held it at 3200 K for 4.5 ps, cooled it to 1400 K in 9 ps and then to 100 K, and relaxed it. r²SCAN at 500 eV (PAW, Γ point, dipole correction) then relaxed it for up to 12 steps, towards 0.12 eV/Å. Atoms tagged 0 stayed where the potentials put them, and those tagged 2 moved as one body. The undoped stacks' and crystalline oxides' values were calculated beforehand in the DFT code, with the same PAW files. A threshold shift is the vacuum step of a blank, which is the same stack with a layer of HfO₂, less this stack's.", "check_against_measurements": "This method missed its check: for six elements, differences between mean shifts were 0.32 V off, where 0.25 was allowed and predicting no change gives 0.44. That supports a large change's direction, and not its size. The other quantities are unchecked. No measured shift was compared for Ge. No measured shift was compared for In.", "limits": "There is no silicon channel, gate metal or fixed charge, and the layer was put at the interface by hand. The potentials have no explicit long-range electrostatics. PET-MAD's energies favour large dipoles more than r²SCAN's do, so it probably exaggerates differences between layers. The slab's free faces can set its gap. The melt's height is fixed by an assumed volume for each oxide, which the added thickness mostly repeats.", "note": "This is one small glass. Its step scatters from glass to glass by 0.6 to 1.2 V, depending on the layer, so only the mean of many is a prediction. A state's shares are as the DFT code divides it among the atoms, and another division would give other shares.", "zero_of_the_shifts": "The blank only adds HfO₂ to HfO₂, which should shift nothing, yet its vacuum step lies 0.26 ± 0.05 V from that of the stack with no layer, for an unknown cause. So the zero of these shifts is unsure by about that much, and those from the blank were mostly more negative than the measured ones. This layer's mean shift is negative from the blank and positive from the stack with no layer, so the calculation doesn't show which way it moves a threshold.", "threshold_shift_of_all_cells_V": {"mean": -0.031, "standard_error": 0.067, "cells": 126, "mean_from_the_stack_with_no_layer": 0.234}, "r2SCAN": {"vacuum_step_hafnia_less_silica_eV": -0.932, "slab_gap_eV": 2.495, "highest_filled_state_shares": {"O": 0.95, "Si": 0.0, "Hf": 0.05, "In": 0.0, "Ge": 0.0}, "lowest_empty_state_shares": {"O": 0.56, "Si": 0.02, "Hf": 0.04, "In": 0.29, "Ge": 0.09}, "threshold_shift_V": -0.17, "largest_force_left_eV_per_angstrom": 0.11, "dopants": {"Ge": {"effective_coordination_number": 4.13, "oxygen_bond_angstrom": 1.781, "share_of_its_oxygens_on_Si": 0.21, "share_of_its_oxygens_on_Hf": 0.43}, "In": {"effective_coordination_number": 4.77, "oxygen_bond_angstrom": 2.16, "share_of_its_oxygens_on_Si": 0.35, "share_of_its_oxygens_on_Hf": 0.55}}, "Si_O_Si_bridges": 42, "oxygens_on_one_Si": 13, "O_O_bonds": 0}, "structure_from_the_learned_potentials": {"cell_angstrom": [10.5, 10.5, 29.0], "elements": "O Si O Si O O Si Si O Si O Si O O O O Si O O O O Si Si O O O Si O O O O O Si O O O O Si O O O O Si O O Si Si Si O O O Si O O Si O O O O O O Si Si O O O O O Si Si Si Si O O O O O Hf O Hf O Hf O O O O Hf O O O Hf O O O Hf Hf O O O O O Hf O O O Hf O O O O O Hf Hf Hf Hf Hf Hf O O Hf O O O O Hf Hf O Hf O O Hf O Hf O O O O Hf Hf Hf O O O O In O Ge O In O Ge O O O In O O O O O O Ge Ge O In O", "tags": "1100011110000011101010000110011010101000100101000000110010011111111111001212111211112212122112111112212212221221121221222122121222221111221212111111111111111111111111", "positions_angstrom": [[2.137, 0.037, 13.115], [6.847, 4.09, 10.734], [5.775, 4.204, 5.496], [0.482, 7.724, 6.14], [7.397, 4.171, 7.506], [2.655, 3.784, 9.969], [4.757, 8.631, 14.444], [2.224, 8.995, 12.63], [7.225, 3.328, 14.505], [7.151, 4.893, 6.059], [1.87, 5.605, 8.375], [2.647, 4.184, 8.385], [4.549, 8.046, 6.397], [10.038, 4.964, 7.371], [6.87, 2.876, 9.591], [7.341, 7.752, 9.842], [5.903, 6.953, 9.828], [0.224, 9.252, 5.595], [4.658, 7.931, 10.193], [6.677, 8.81, 7.51], [5.954, 3.113, 11.728], [1.114, 0.074, 6.048], [10.056, 5.0, 5.74], [2.691, 8.866, 8.301], [0.391, 0.531, 7.416], [0.486, 4.43, 11.569], [2.007, 3.862, 11.461], [0.072, 7.45, 7.715], [1.223, 1.496, 5.266], [8.808, 8.766, 13.59], [8.362, 4.404, 11.208], [8.544, 4.627, 5.235], [3.501, 9.088, 9.82], [0.797, 4.043, 5.259], [2.06, 2.386, 12.08], [3.434, 2.932, 5.551], [6.921, 10.371, 9.56], [5.918, 7.465, 7.028], [4.088, 4.281, 7.65], [10.306, 6.548, 5.257], [2.12, 0.282, 16.44], [8.363, 1.619, 7.601], [0.286, 5.98, 8.396], [10.016, 5.966, 9.778], [2.669, 10.062, 6.101], [9.832, 8.177, 12.476], [9.507, 0.617, 8.223], [7.537, 9.067, 8.856], [5.611, 6.534, 8.321], [2.092, 7.518, 6.088], [8.942, 9.605, 8.328], [4.738, 3.371, 6.453], [7.936, 0.548, 11.852], [9.747, 1.048, 9.794], [7.131, 2.637, 7.991], [1.788, 3.089, 7.513], [9.44, 6.619, 12.185], [5.706, 2.26, 7.224], [6.842, 6.506, 6.091], [5.5, 0.214, 20.21], [2.416, 8.832, 11.025], [9.437, 0.319, 11.206], [3.832, 6.351, 16.288], [6.071, 5.503, 10.576], [2.94, 4.814, 12.406], [9.702, 9.201, 11.192], [3.422, 8.413, 13.571], [4.119, 0.062, 10.059], [1.238, 1.382, 13.058], [9.7, 5.35, 11.222], [1.808, 2.898, 5.875], [3.081, 8.616, 6.735], [5.994, 8.796, 13.428], [2.056, 8.994, 23.761], [9.229, 7.996, 19.977], [5.556, 8.992, 23.756], [10.155, 7.73, 17.649], [0.172, 6.686, 19.565], [9.002, 2.605, 16.605], [3.807, 2.594, 23.323], [2.117, 2.723, 19.969], [3.834, 1.396, 19.627], [0.026, 10.466, 18.023], [2.093, 0.221, 20.022], [3.809, 4.064, 21.932], [7.308, 4.062, 21.941], [5.433, 4.224, 18.224], [2.065, 6.551, 23.705], [2.047, 5.482, 20.082], [0.306, 4.067, 21.944], [7.306, 2.59, 23.327], [7.885, 0.603, 15.242], [4.994, 7.99, 18.558], [9.056, 6.55, 23.712], [3.679, 6.871, 19.592], [0.431, 1.366, 19.642], [1.914, 7.912, 19.019], [7.789, 8.559, 16.859], [3.634, 2.936, 17.818], [2.06, 3.742, 23.753], [7.31, 1.337, 21.741], [5.703, 9.414, 17.473], [3.814, 6.592, 21.746], [0.299, 1.341, 21.746], [9.291, 5.207, 19.992], [5.559, 5.181, 22.229], [0.304, 9.312, 21.947], [7.309, 6.59, 21.75], [2.894, 7.724, 16.444], [3.805, 9.312, 21.94], [9.054, 3.741, 23.76], [9.214, 4.07, 18.302], [2.039, 4.096, 18.526], [3.808, 7.843, 23.333], [1.494, 8.905, 17.144], [0.306, 7.845, 23.34], [9.056, 5.182, 22.236], [4.331, 0.267, 17.973], [5.558, 1.298, 23.693], [7.306, 7.842, 23.337], [3.805, 1.337, 21.741], [9.088, 0.173, 20.141], [7.308, 9.309, 21.942], [5.558, 6.548, 23.706], [8.936, 9.284, 18.607], [0.305, 2.594, 23.331], [5.943, 2.22, 16.664], [5.557, 10.426, 22.224], [0.308, 6.593, 21.755], [9.054, 8.993, 23.765], [2.055, 10.429, 22.229], [5.554, 3.74, 23.753], [7.383, 10.18, 13.589], [5.806, 1.112, 13.187], [8.927, 2.525, 19.491], [5.163, 5.216, 16.416], [2.054, 1.302, 23.697], [9.055, 10.43, 22.23], [7.209, 1.386, 19.743], [2.059, 5.183, 22.23], [2.932, 5.495, 15.165], [9.052, 1.299, 23.704], [4.134, 2.869, 14.348], [5.129, 5.368, 19.829], [6.789, 5.605, 15.243], [0.872, 8.175, 12.966], [7.489, 2.177, 15.88], [5.468, 4.887, 13.62], [3.933, 1.392, 16.205], [5.068, 7.289, 15.371], [5.788, 2.895, 13.5], [0.615, 2.666, 17.967], [0.062, 8.945, 15.614], [10.34, 1.009, 12.345], [5.823, 0.878, 10.897], [0.963, 2.059, 14.484], [5.665, 2.652, 19.504], [7.362, 4.526, 17.694], [4.907, 9.854, 15.557], [3.399, 5.679, 17.853], [7.24, 10.486, 18.284], [9.223, 7.865, 16.017], [3.732, 4.614, 13.93], [8.675, 6.354, 15.332], [0.276, 1.358, 16.266], [0.404, 5.224, 17.999]]}, "structure_after_r2SCAN": {"cell_angstrom": [10.5, 10.5, 29.0], "elements": "O Si O Si O O Si Si O Si O Si O O O O Si O O O O Si Si O O O Si O O O O O Si O O O O Si O O O O Si O O Si Si Si O O O Si O O Si O O O O O O Si Si O O O O O Si Si Si Si O O O O O Hf O Hf O Hf O O O O Hf O O O Hf O O O Hf Hf O O O O O Hf O O O Hf O O O O O Hf Hf Hf Hf Hf Hf O O Hf O O O O Hf Hf O Hf O O Hf O Hf O O O O Hf Hf Hf O O O O In O Ge O In O Ge O O O In O O O O O O Ge Ge O In O", "tags": "1100011110000011101010000110011010101000100101000000110010011111111111001212111211112212122112111112212212221221121221222122121222221111221212111111111111111111111111", "positions_angstrom": [[2.209, -0.061, 13.119], [6.839, 4.062, 10.74], [5.775, 4.204, 5.496], [0.482, 7.724, 6.14], [7.397, 4.171, 7.506], [2.653, 3.733, 9.95], [4.685, 8.481, 14.398], [2.217, 8.901, 12.604], [7.181, 3.061, 14.488], [7.151, 4.893, 6.059], [1.87, 5.605, 8.375], [2.647, 4.184, 8.385], [4.549, 8.046, 6.397], [10.038, 4.964, 7.371], [6.867, 2.873, 9.579], [7.329, 7.76, 9.844], [5.901, 6.941, 9.833], [0.224, 9.252, 5.595], [4.65, 7.91, 10.192], [6.677, 8.81, 7.51], [5.943, 3.069, 11.711], [1.114, 0.074, 6.048], [10.056, 5.0, 5.74], [2.691, 8.866, 8.301], [0.391, 0.531, 7.416], [0.489, 4.34, 11.545], [2.008, 3.77, 11.444], [0.072, 7.45, 7.715], [1.223, 1.496, 5.266], [8.762, 8.663, 13.486], [8.361, 4.337, 11.21], [8.544, 4.627, 5.235], [3.49, 9.061, 9.81], [0.797, 4.043, 5.259], [2.046, 2.288, 12.053], [3.434, 2.932, 5.551], [6.91, 10.382, 9.528], [5.918, 7.465, 7.028], [4.088, 4.281, 7.65], [10.306, 6.548, 5.257], [1.953, 0.049, 16.445], [8.363, 1.619, 7.601], [0.286, 5.98, 8.396], [10.008, 5.904, 9.767], [2.669, 10.062, 6.101], [9.822, 8.099, 12.405], [9.507, 0.617, 8.223], [7.537, 9.067, 8.856], [5.611, 6.534, 8.321], [2.092, 7.518, 6.088], [8.942, 9.605, 8.328], [4.738, 3.371, 6.453], [7.956, 0.44, 11.835], [9.752, 1.016, 9.802], [7.131, 2.637, 7.991], [1.788, 3.089, 7.513], [9.463, 6.535, 12.156], [5.706, 2.26, 7.224], [6.842, 6.506, 6.091], [5.305, -0.083, 20.153], [2.402, 8.781, 10.998], [9.454, 0.232, 11.193], [3.74, 6.207, 16.292], [6.084, 5.488, 10.577], [2.963, 4.704, 12.375], [9.716, 9.112, 11.11], [3.37, 8.209, 13.52], [4.104, 0.033, 10.036], [1.274, 1.266, 13.049], [9.708, 5.266, 11.206], [1.808, 2.898, 5.875], [3.081, 8.616, 6.735], [5.932, 8.58, 13.386], [1.868, 8.67, 23.693], [9.045, 7.684, 19.926], [5.369, 8.668, 23.689], [10.032, 7.458, 17.624], [-0.003, 6.385, 19.515], [8.883, 2.317, 16.522], [3.619, 2.27, 23.255], [1.973, 2.401, 19.873], [3.67, 1.048, 19.548], [-0.174, 10.188, 17.979], [1.906, -0.103, 19.922], [3.622, 3.74, 21.864], [7.121, 3.738, 21.873], [5.249, 3.928, 18.137], [1.877, 6.227, 23.637], [1.872, 5.164, 20.019], [0.118, 3.743, 21.876], [7.118, 2.266, 23.259], [7.755, 0.304, 15.214], [4.819, 7.678, 18.504], [8.868, 6.226, 23.644], [3.502, 6.567, 19.55], [0.249, 1.06, 19.578], [1.747, 7.617, 19.029], [7.663, 8.216, 16.779], [3.481, 2.692, 17.694], [1.872, 3.418, 23.685], [7.123, 1.013, 21.673], [5.52, 9.031, 17.321], [3.627, 6.268, 21.678], [0.111, 1.017, 21.678], [9.115, 4.89, 19.912], [5.371, 4.857, 22.161], [0.116, 8.988, 21.879], [7.122, 6.266, 21.682], [2.747, 7.529, 16.484], [3.617, 8.988, 21.872], [8.867, 3.417, 23.693], [9.066, 3.763, 18.228], [1.876, 3.808, 18.457], [3.62, 7.519, 23.265], [1.342, 8.679, 17.173], [0.118, 7.521, 23.272], [8.869, 4.858, 22.168], [4.191, -0.064, 17.881], [5.37, 0.974, 23.625], [7.119, 7.518, 23.269], [3.618, 1.013, 21.673], [8.892, -0.136, 20.07], [7.121, 8.985, 21.874], [5.37, 6.224, 23.638], [8.746, 8.966, 18.555], [0.117, 2.27, 23.263], [5.798, 1.996, 16.594], [5.37, 10.102, 22.156], [0.121, 6.269, 21.687], [8.867, 8.669, 23.697], [1.867, 10.105, 22.162], [5.366, 3.416, 23.685], [7.293, 9.994, 13.498], [5.757, 0.987, 13.084], [8.711, 2.215, 19.384], [5.076, 5.11, 16.41], [1.867, 0.978, 23.629], [8.867, 10.106, 22.162], [7.019, 1.045, 19.669], [1.872, 4.859, 22.163], [2.895, 5.408, 15.096], [8.865, 0.975, 23.636], [4.065, 2.72, 14.284], [4.953, 5.03, 19.756], [6.86, 5.185, 15.41], [0.844, 8.131, 12.93], [7.354, 1.873, 15.845], [5.469, 4.72, 13.681], [3.784, 1.128, 16.131], [4.968, 7.299, 15.531], [5.727, 2.762, 13.467], [0.426, 2.393, 17.928], [-0.035, 8.675, 15.593], [10.383, 0.855, 12.346], [5.801, 0.854, 10.865], [0.99, 1.904, 14.494], [5.507, 2.335, 19.379], [7.232, 4.255, 17.496], [4.785, 9.785, 15.412], [3.24, 5.41, 17.792], [7.011, 10.103, 18.229], [9.143, 7.576, 15.981], [3.718, 4.485, 13.916], [8.672, 6.078, 15.242], [0.144, 1.107, 16.192], [0.24, 4.936, 17.932]]}, "run_times": ["melt and quench of 2 cells with the learned potential PET-MAD, 64 runs (166 atoms): 2,093 to 8,731 s each on 4 vCPUs (AMD EPYC, Intel Xeon).", "r²SCAN relaxation, 128 runs (166 atoms): 123 to 1,197 s each on 16 vCPUs (AMD EPYC, Intel Xeon).", "HSE06 single point, 4 runs (166 atoms): 577 to 977 s each on 16 vCPUs (AMD EPYC, Intel Xeon)."]}